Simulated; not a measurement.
{"formula": "Cs2PaSeI5", "space_group": "I4mm", "property": "electric field gradients and quadrupole couplings", "method": {"name": "r²SCAN+rVV10", "program": "dft", "known_error": "In our tests on 74 crystals, 83 quadrupole couplings of various elements lay typically 10% from the measured ones, and within 25% four times in five, though small ones can be far off."}, "notes": ["The gradients are for atoms at rest. Vzz is the tensor's principal value of largest size. A coupling is the size of eQVzz/h, for the isotope's tabulated quadrupole moment Q (Stone, IAEA, INDC(NDS)-0833, 2021). A site's number counts its element's sites in the structure's order. The gradients are calculated with harder PAW data than usual, which can change the gradients at elements other than Pa by about a tenth.", "Spin–orbit coupling is left out, which can move the gradients at and beside Pa and I. In our tests it moved some heavy elements' by next to nothing, and Bi's in Bi₂Se₃ by over half.", "The remaining notes are on the crystal's structure and ground state.", "Few compounds of Pa have been made, so a missing competing phase is likelier than usual.", "Where empty 5f levels set the gap, that in r²SCAN+rVV10 can be far narrower than a hybrid functional's, and we haven't tested it against measurement.", "With spin–orbit coupling a gap in r²SCAN+rVV10 is usually too narrow, so it needn't be nearer the real one than the gap without."], "structure": {"cell": {"a": 8.256, "c": 11.571}, "sites": [["Cs", "4b", 0, 0.5, 0], ["Pa", "2a", 0, 0, 0.234], ["Se", "2a", 0, 0, 0.0142], ["I", "2a", 0, 0, 0.4961], ["I", "8c", 0.2438, 0.2438, 0.7513]], "relaxed_in": "r²SCAN+rVV10", "starting_structure": "a calculated one from the Alexandria database"}, "values": {"sites": {"Cs": {"Vzz_1e21_V_per_m2": -1.07, "asymmetry": 0.23, "isotope": "133Cs", "quadrupole_coupling_size_MHz": 0.089, "highest_NQR_line_MHz": 0.019}, "Pa": {"Vzz_1e21_V_per_m2": -13.1, "asymmetry": 0.0, "Vzz_axis": "along c (towards a neighbouring Se)"}, "Se": {"Vzz_1e21_V_per_m2": -12.2, "asymmetry": 0.0}, "I1": {"Vzz_1e21_V_per_m2": 14.1, "asymmetry": 0.0, "isotope": "127I", "quadrupole_coupling_size_MHz": 234, "highest_NQR_line_MHz": 70.3}, "I2": {"Vzz_1e21_V_per_m2": 9.73, "asymmetry": 0.65, "isotope": "127I", "quadrupole_coupling_size_MHz": 162, "highest_NQR_line_MHz": 45.4}}}, "ground_state": {"method": "r²SCAN+rVV10", "program": "dft", "energy_above_hull_meV_per_atom": 18, "magnetic_order": "none"}, "run_times": {"this_property": ["r²SCAN+rVV10 single point with electric field gradients (9 atoms, 5×5×5 k-mesh, 800 eV cutoff): 1.7 min on 16 vCPUs (Intel Xeon)."]}}